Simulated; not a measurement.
{"formula": "AgScP2S6", "space_group": "P-31c", "property": "Seebeck coefficient against doping and temperature", "of": {"carriers": "holes"}, "method": {"name": "Boltzmann equation at a constant relaxation time, on r²SCAN's bands with spin–orbit coupling and without rVV10", "program": "The DFT code and BoltzTraP2 26.3.1", "known_error": "In our only tests with gaps over 1 eV in r²SCAN, on three oxides and TiCoSb, whose gaps reach 2.2 eV, it fell short of all 14 measured coefficients, typically by a third. Our checks add no k-points between the lines that a note describes, so a value can occasionally be off by several times what they show, above all where many bands cross near an edge, as in a supercell."}, "notes": ["Each mass is that of one parabolic band with as many holes and the same conductivity or Seebeck coefficient.", "The values without an axis are for grains of all orientations side by side.", "While one sign of carrier conducts, the coefficient depends on how the relaxation time changes with energy, and not on its length. The second set of values has scattering in proportion to the density of states, which in doped crystals missed measurements by more, nearly always falling short, and sometimes had the wrong sign.", "Doping only moves the Fermi level in the static crystal's bands, which is crude at 10²¹ per cm³. Phonon drag and polarons are left out, and whether the crystal can be so doped or so heated isn't calculated.", "The remaining notes are on the crystal's structure and ground state.", "r²SCAN+rVV10 puts Cu's and Ag's filled d levels too high, so such a compound's gap is typically 0.6 to 1.1 eV too narrow, and can close."], "caution": "Some of these results are doubtful; see the notes after them.", "structure": {"cell": {"a": 6.163, "c": 12.914}, "sites": [["Ag", "2c", "1/3", "2/3", 0.25], ["Sc", "2a", 0, 0, 0.25], ["P", "4f", "1/3", "2/3", 0.6644], ["S", "12i", 0.0303, 0.3383, 0.6209]], "relaxed_in": "r²SCAN+rVV10", "starting_structure": "a measured one from the Crystallography Open Database"}, "values": {"net_doping_per_cm3": [1e+18, 1e+19, 1e+20, 1e+21], "seebeck_coefficient_microvolt_per_K": {"300 K": [748, 549, 352, 159], "600 K": [808, 610, 412, 214], "900 K": [835, 636, 438, 238]}, "seebeck_coefficient_with_scattering_by_density_of_states_microvolt_per_K": {"300 K": [716, 518, 322, 142], "600 K": [800, 602, 404, 211], "900 K": [836, 638, 440, 243]}, "seebeck_coefficient_by_axis_microvolt_per_K": {"a": {"300 K": [748, 549, 352, 160], "600 K": [812, 613, 415, 218], "900 K": [840, 641, 443, 244]}, "c": {"300 K": [748, 550, 352, 158], "600 K": [800, 602, 403, 204], "900 K": [821, 622, 424, 223]}}, "conductivity_over_relaxation_time_1e18_per_ohm_m_s": {"300 K": [0.0081, 0.081, 0.8, 7.2], "600 K": [0.0061, 0.061, 0.61, 5.8], "900 K": [0.0051, 0.051, 0.51, 4.9]}, "conductivity_over_relaxation_time_by_axis_1e18_per_ohm_m_s": {"a": {"300 K": [0.0086, 0.086, 0.85, 7.6], "600 K": [0.0066, 0.066, 0.65, 6.2], "900 K": [0.0056, 0.056, 0.56, 5.4]}, "c": {"300 K": [0.0071, 0.071, 0.71, 6.4], "600 K": [0.0053, 0.053, 0.52, 4.9], "900 K": [0.0042, 0.042, 0.41, 3.9]}}, "fermi_level_below_the_valence_band_top_eV": {"300 K": [-0.17, -0.11, -0.05, 0.02], "600 K": [-0.39, -0.27, -0.15, -0.02], "900 K": [-0.62, -0.44, -0.26, -0.07]}, "conductivity_mass_in_electron_masses": {"300 K": [3.5, 3.5, 3.5, 3.9], "600 K": [4.6, 4.6, 4.6, 4.9], "900 K": [5.5, 5.5, 5.5, 5.8]}, "seebeck_mass_in_electron_masses": {"300 K": [7.2, 7.2, 7.1, 6.6], "600 K": [5.7, 5.7, 5.7, 5.4], "900 K": [4.7, 4.7, 4.7, 4.4]}, "highest_power_factor_over_relaxation_time_1e10_W_per_m_K2_s": {"300 K": 18, "600 K": 26, "900 K": 28}, "doping_at_that_power_factor_per_cm3": {"300 K": 8e+20, "600 K": 1e+21, "900 K": 1e+21}, "seebeck_coefficient_at_that_power_factor_microvolt_per_K": {"300 K": 178, "600 K": 214, "900 K": 238}, "gap_of_these_bands_eV": 2.15}, "ground_state": {"method": "r²SCAN+rVV10", "program": "dft", "energy_above_hull_meV_per_atom": 0, "magnetic_order": "none"}, "notes_on_the_results": {"notes": ["The bands have a gap of 2.15 eV, against a gap of 2.16 eV without spin–orbit coupling.", "The sums count the calculated bands' states within 1.2 eV of the band edges, with BoltzTraP2's limit on the Fermi function's argument (fd._FD_XMAX) set to 60. For the second set, our script finds the mean squared velocity at each energy in bins of 0.005 meV, on up to eight randomly shifted k-meshes.", "BoltzTraP2 interpolated the bands from 174 k-points that symmetry leaves distinct, and misses further points near the edges by about 3 meV. The crystal's lattice planes lie up to 12.9 Å apart, so each k-point near a band edge was put on a line of 12 across the zone, at right angles to those planes. As a check, the sums were repeated with lines of half as many, and with a Fourier series that is smoother from one line to the next, each time with other random shifts. That changes the given tables of Seebeck coefficients and conductivities by 4% or less, with a coefficient's size taken as at least 86 μV/K and at most 500.", "The highest power factor is sought among the dopings of 10¹⁷ to 10²¹ per cm³ that give the coefficient the carriers' own sign, and leave the Fermi level within 0.5 eV of the gap. At 600 and 900 K it is still rising at one of those limits."]}, "run_times": {"this_property": ["r²SCAN single point, 2 runs (20 atoms): 9 s (32 k-points) and 14 s (108 k-points) on 4 vCPUs (AMD EPYC).", "r²SCAN single point with band energies, 3 runs (20 atoms, 32 k-points): from 7 s (bands at 31 k-points) to 9 s (bands at 26 k-points) on 16 vCPUs (AMD EPYC), summing to 24 s.", "r²SCAN+SOC single point with band energies, 3 runs (20 atoms, 32 k-points): from 20 s (bands at 17 k-points) to 71 s (bands at 110 k-points) on 16 vCPUs, summing to 2.5 min.", "BoltzTraP2, band interpolation and Boltzmann transport, 3 runs (20 atoms, 16 bands): from 21 s (90 irreducible k-points) to 24 s (174 irreducible k-points) on 4 vCPUs (AMD EPYC), summing to 66 s.", "Together these used 53 vCPU-minutes."]}}